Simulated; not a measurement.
{"formula": "Rb2S", "space_group": "Fm-3m", "property": "relaxed structure and ground state", "method": {"name": "r²SCAN", "program": "ABINIT 10.8.3", "in_general": "The crystal is relaxed with density functional theory in ABINIT, a plane-wave PAW code, using r²SCAN, a meta-GGA functional, with spin. DFT starts from a learned potential's guess (PET-MAD or PET-OMat) where that lies near the starting structure, and from the starting structure too where the guess goes far. A few collinear magnetic orders are tried wherever a moment survives, and the relaxation keeps the starting symmetry unless such an order lowers it. All this is at 0 K, for perfectly ordered crystals, without zero-point energy, spin–orbit coupling, a Hubbard U or long-range dispersion forces. ABINIT's PAW files are the JTH set, which was made with PBE."}, "values": {"volume_Å3_per_atom": 39.43, "density_g_per_cm3": 2.85, "formation_energy_eV_per_atom": -1.206, "band_gap_eV": 2.33, "least_direct_gap_eV": 2.68, "magnetic_order": "none"}, "structure": {"cell": {"a": 7.792}, "sites": [["Rb", "8c", 0.25, 0.25, 0.25], ["S", "4a", 0, 0, 0]], "relaxed_in": "r²SCAN", "starting_structure": "a measured one from the Crystallography Open Database", "before_relaxation": {"space_group": "Fm-3m", "cell": {"a": 7.65}, "sites": [["Rb", "8c", 0.25, 0.25, 0.25], ["S", "4a", 0, 0, 0]]}}, "measured": ["Measured at an unlisted temperature: a = 7.650 Å (Wyckoff, Crystal Structures, volume 1, 1963; COD 9009068). The relaxed volume is 5.7% larger."], "notes_on_the_results": {"notes": ["Relaxed Rb₂S: space group Fm-3m, 3 atoms in the primitive cell, 39.43 Å³ per atom, 2.85 g/cm³", "Neighbours: Rb has 4 S at 3.37 Å [RbS₄ tetrahedron]. S has 8 Rb at 3.37 Å [SRb₈ cube]. The shortest Rb–Rb distance is 3.90 Å.", "Formation energy: −1.206 eV per atom, from bcc Rb (space group Im-3m) and orthorhombic S₈ (space group Fddd).", "Magnetism: no moments survive from a start with parallel spins.", "Band gap (r²SCAN): 2.33 eV, indirect, from X to Γ. The least direct gap is 2.68 eV, at Γ."]}, "run_times": {"this_calculation": ["ABINIT, r²SCAN single point (3 atoms, 4×4×4 k-mesh, spin-polarised, light settings): 53 s on 16 vCPUs (AMD EPYC).", "The learned potential PET-OMat, finite-difference Hessian to precondition DFT's relaxation, 2 runs (3 atoms): 7 to 8 s each on 4 vCPUs (Intel Xeon).", "ABINIT, r²SCAN relaxation, 2 runs (3 atoms, 3 steps): 2.0 min (4×4×4 k-mesh) and 2.3 min (6×6×6 k-mesh) on 16 vCPUs (AMD EPYC).", "ABINIT, r²SCAN single point with band energies (3 atoms, 4×4×4 k-mesh, bands at 38 k-points): 51 s on 16 vCPUs (AMD EPYC).", "Together these used 98 vCPU-minutes."]}}